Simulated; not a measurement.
{"formula": "C11H5N3O4", "space_group": "P-1", "property": "spin–orbit splittings at the band edges", "method": {"name": "r²SCAN with spin–orbit coupling", "program": "dft", "known_error": "In our tests on 11 semiconductors with no atom heavier than tellurium, r²SCAN's split-off energies were typically 5% under the measured ones (in Carrier and Wei, arXiv:cond-mat/0403409), while its gaps are usually too narrow, and its spin splittings have had only one test against measurement (Sakano et al., arXiv:1205.3005)."}, "notes": ["The bands, and so the gap, were made self-consistent with spin–orbit coupling, with no atom moved.", "The crystal has an inversion, which with time reversal keeps every level twofold, so no band's spins are split.", "Coordinates of k are in the reciprocal axes of the conventional cell."], "caution": "The crystal's structure or ground state is in some doubt; see the notes after the results.", "structure": {"cell": {"a": 7.028, "b": 8.338, "c": 9.265, "alpha": 85.69, "beta": 67.25, "gamma": 80.73}, "sites": [["C", "2i", 0.0522, 0.0971, 0.1475], ["C", "2i", 0.0525, 0.2198, 0.0291], ["C", "2i", 0.0614, 0.4245, 0.7748], ["C", "2i", 0.0841, 0.0613, 0.6173], ["C", "2i", 0.1045, 0.9214, 0.7108], ["C", "2i", 0.1274, 0.6074, 0.1095], ["C", "2i", 0.1366, 0.7082, 0.9836], ["C", "2i", 0.1961, 0.4538, 0.2962], ["C", "2i", 0.2405, 0.2565, 0.9103], ["C", "2i", 0.2498, 0.3571, 0.7812], ["C", "2i", 0.2874, 0.8073, 0.6439], ["H", "2i", 0.1881, 0.0051, 0.1222], ["H", "2i", 0.2244, 0.5206, 0.3811], ["H", "2i", 0.2569, 0.3255, 0.2936], ["H", "2i", 0.285, 0.7374, 0.9017], ["H", "2i", 0.3969, 0.3807, 0.6925], ["O", "2i", 0.0255, 0.5272, 0.6669], ["O", "2i", 0.2871, 0.5252, 0.1424], ["O", "2i", 0.4066, 0.8265, 0.2019], ["O", "2i", 0.4451, 0.1627, 0.0513], ["N", "2i", 0.0665, 0.1763, 0.5429], ["N", "2i", 0.4353, 0.7137, 0.5886], ["N", "2i", 0.4392, 0.1928, 0.9204]], "relaxed_in": "r²SCAN+rVV10", "starting_structure": "a measured one from the Crystallography Open Database"}, "values": {"r²SCAN_gap_without_the_coupling_eV": 1.66, "r²SCAN_gap_with_the_coupling_eV": 1.66, "valence_top_at": "near k = (0.21, 0.5, −0.37)", "conduction_bottom_at": "zone-boundary point k = (0, 0.5, 0.5)", "valence_spin_splitting_meV": 0, "valence_spin_splitting_coefficient_α_eV_Å": 0, "conduction_spin_splitting_meV": 0, "conduction_spin_splitting_coefficient_α_eV_Å": 0}, "ground_state": {"method": "r²SCAN+rVV10", "program": "dft", "energy_above_hull_meV_per_atom": 509, "magnetic_order": "none"}, "notes_on_the_results": {"notes": ["Without the coupling, neither edge is a threefold level that lies clear of the other bands, so no split-off energy is given.", "The remaining notes are on the crystal's structure and ground state.", "Its volume ends 6% smaller and its cell's b ends 6% shorter than in the measured structure from which it began. The calculation leaves out thermal and zero-point expansion.", "In our tests on crystals of molecules, so narrow a gap in r²SCAN+rVV10 was typically 25 to 40% narrower than HSE06's, which may itself be too narrow."]}, "run_times": {"this_property": ["r²SCAN single point, 2 runs (46 atoms): 11 s (24 k-points) and 25 s (90 k-points) on 16 vCPUs (Intel Xeon).", "r²SCAN single point with band energies, 3 runs (46 atoms, 24 k-points): from 17 s (bands at 15 k-points) to 26 s (bands at 117 k-points) on 16 vCPUs (Intel Xeon), summing to 66 s.", "r²SCAN+SOC single point with band energies (46 atoms, 24 k-points, with a search for the band edges over many further k-points): 29 s on 16 vCPUs (Intel Xeon).", "Together these used 35 vCPU-minutes."]}}